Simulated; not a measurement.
{"formula": "SrMnN3", "space_group": "Cmcm", "property": "relaxed structure and formation energy", "method": {"name": "r²SCAN", "program": "dft", "known_error": "On magnetic metals in our tests, it missed measured formation enthalpies by 0.08 eV per atom and volumes by 2% on average. Its competing phases and elements may have used any of our builds. Put on one zero, their energies agreed within 0.13 meV per atom in nine of ten, but about one magnetic run in fifty ended in another state."}, "notes": ["The hull is built from a list of measured and predicted phases of these elements, in the same method. Most of those were relaxed by a learned potential and then loosely by DFT, which in a few left the potential's cell as it was.", "In our tests the cohesive energies of 22 transition metals missed by 0.4 eV per atom on average, and a compound carries its elements' errors in proportion.", "The states at the Fermi level are averaged over about 0.1 eV.", "A label such as N1 counts that element's sites, in the structure's order.", "The formation energy is relative to fcc Sr (ferromagnetic in r²SCAN, unlike the real metal; the moments lower that metal by about 8 meV per Sr atom), antiferromagnetic δ-Mn (lower in r²SCAN than its usual form) and N₂ molecules.", "Our list of phases has no other structure of this formula, so none was compared.", "r²SCAN can give a metal moments that are too large, or that the real one lacks, and can choose the wrong order."], "caution": "Some of these results are doubtful; see the notes after them.", "values": {"formation_energy_eV_per_atom": -0.609, "energy_above_hull_meV_per_atom": 65, "cohesive_energy_eV_per_atom": 4.49, "band_gap_eV": 0.0, "states_at_fermi_level_per_eV_per_atom": 0.26, "unenhanced_sommerfeld_coefficient_mJ_per_K2_per_mol_of_atoms": 0.62, "density_g_per_cm3": 4.5, "volume_Å3_per_atom": 13.63, "magnetic_order": "antiferromagnetic", "kind_of_order_is_decided_in_this_method": true, "net_moment_μB_per_formula_unit": 0.0, "dimensions_of_bonding": 3, "is_polar": false, "nearest_neighbours_Å": {"N–N": 1.26, "Mn–N": 1.76, "Sr–N": 2.67}, "neighbours": {"Sr": "10 N (2 at 2.67, 4 at 2.90 and 4 at 2.94 Å) [2 more N at 3.50 Å]", "Mn": "4 N (2 at 1.76 and 2 at 1.82 Å) [MnN₄ tetrahedron, angles 102 to 113°]", "N1": "2 Mn at 1.76 Å (180° apart) and 4 Sr at 2.90 Å", "N2": "1 N at 1.26 Å, 1 Mn at 1.82 Å (N–N–Mn 141°) and 3 Sr (1 at 2.67 and 2 at 2.94 Å)"}, "shortest_distances_of_other_pairs_Å": {"Sr–Mn": 3.3, "Mn–Mn": 3.52}, "lowest_mixture_of_other_formulas": [{"formula": "Sr2MnN3", "space_group": "P-1", "share_of_atoms": 0.6, "formation_energy_eV_per_atom": -0.923, "structure_is_by_analogy": true}, {"formula": "N2", "space_group": "Pa-3", "share_of_atoms": 0.2, "formation_energy_eV_per_atom": -0.016, "structure_is_from": "the Materials Project"}, {"formula": "MnN", "space_group": "Fm-3m", "share_of_atoms": 0.2, "formation_energy_eV_per_atom": -0.587, "structure_is_from": "the Materials Project"}], "energy_above_that_mixture_meV_per_atom": 65}, "structure": {"cell": {"a": 4.094, "b": 11.976, "c": 5.558}, "sites": [["Sr", "4c", 0, 0.3741, 0.25], ["Mn", "4c", 0, 0.0901, 0.25], ["N", "4a", 0, 0, 0], ["N", "8g", 0.1536, 0.6857, 0.25]], "relaxed_in": "r²SCAN", "before_relaxation": {"source": "a calculated one from the Alexandria database", "space_group": "Cmcm", "cell": {"a": 4.146, "b": 11.957, "c": 5.539}, "sites": [["Sr", "4c", 0, 0.3724, 0.25], ["Mn", "4c", 0, 0.0896, 0.25], ["N", "4a", 0, 0, 0], ["N", "8g", 0.1523, 0.6829, 0.25]]}}, "notes_on_the_results": {"notes": ["A learned potential took the relaxation's first steps, and DFT finished it. Its relaxation looked for no distortion of lower symmetry, except any that an order of spins or orbitals brings. A separate calculation of its harmonic phonons, in the same method, gave an imaginary mode. That may mean that the crystal would distort at 0 K, but in a metal or a magnet it can also be only an error of that calculation. These values are for the structure as given.", "Through its 10 N, Sr shares edges with 10 Sr and 7 Mn, and corners with 4 Sr. Through its 4 N, Mn shares edges with 7 Sr, and corners with 2 Mn (Mn–N–Mn 180°).", "The relaxed crystal is itself among the listed phases, one from Alexandria.", "It has no gap, as the valence and conduction bands overlap, by at least 0.66 eV.", "Without a U, r²SCAN may turn an insulating nitride with moments into a metal: in our tests HSE06 opened a gap of over 0.3 eV in 12 of 40 such metals."]}, "run_times": {"relaxation_and_ground_state": ["The learned potential PET-OMat, first guess at the structure, which DFT may not use (10 atoms): 15 s on 4 vCPUs (AMD EPYC).", "r²SCAN single point, 14 runs (10 atoms): from 10 s (240 k-points, light settings) to 24 s (216 k-points, spin-polarised, light settings) on 4 vCPUs (AMD EPYC), summing to 3.9 min.", "r²SCAN single point, 22 runs (spin-polarised): from 7 s (20 atoms, 120 k-points, light settings) to 23 s (20 atoms, 324 k-points) on 16 vCPUs (AMD EPYC), summing to 4.7 min.", "r²SCAN relaxation, 10 runs (spin-polarised): from 16 s (10 atoms, 320 k-points, 7 steps) to 33 s (20 atoms, 180 k-points, 7 steps) on 16 vCPUs (AMD EPYC), summing to 3.8 min.", "r²SCAN single point with band energies, 4 runs (10 atoms, 648 k-points, spin-polarised): from 17 s (bands at 10 k-points) to 51 s (bands at 865 k-points) on 16 vCPUs (AMD EPYC), summing to 1.9 min.", "Together these used 3.1 vCPU-hours."]}}